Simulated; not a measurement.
{"material": "amorphous Ge₁₃Ga₇Te₈₀", "family": "infrared chalcogenide glasses", "design": {"base": "Te", "second": "Ge", "second_percent": 13, "third": "Ga", "third_percent": 7, "fourth": null, "fourth_percent": 0}, "nominal_atomic_percent": {"Ga": 7.0, "Ge": 13.0, "Te": 80.0}, "method": "One cell of this glass, which learned potentials quenched from the melt and DFT then relaxed. One cell's values scatter about the glass's. The melts were cooled under a load, which was chosen to bring six trial glasses near their measured densities. So fast a quench leaves more disorder than a real glass has, and the composition may really crystallise or unmix. VASP then calculated the cells in r²SCAN+rVV10 at one k-point, without spin. A cell counts as relaxed if no force is over 0.15 eV/Å. A learned potential proposes how the ions follow a strain or a field, and directions in which it slides are pinned. That can leave one cell's modulus a fifth too high. The moduli are Voigt's averages, an upper bound. Neighbours are counted within 0.4 Å of the sum of their covalent radii but not across four-membered rings, and their means are over the atoms. The mean bond length averages each kind of bond's median. The formation energy is from the elements' crystals and molecules, whose runs had their own cutoff and k-meshes, with no correction. The electrons' responses are plain r²SCAN's. The spectrum is of independent electrons on a finer mesh, with the empty bands raised by HSE06's shift. Tauc's line is fitted where α is 100,000 to 400,000 per cm. The index is at 1550 nm, from that spectrum alone. The index leaves out the defects' absorption, below the Tauc gap or under 0.25 eV in r²SCAN. A nearly gapless cell's index can be a fifth from the others'.", "check_against_measurements": {"summary": "Against measurements on chalcogenide films and glasses, this method's mean error, and its root-mean-square error in a change, were: density 3% low and 4% (32 cases, and 1 with no value); Young's modulus 14% low and 20% (32 cases); index 7% high and 11% (18 cases); dielectric constant κ 4% high and 24% (8 cases, and 2 with no value); Tauc gap 22% low and 29% (27 cases). Over amorphous materials of all sorts, they were 1% high and 2% for 50 bond lengths, and 1% high and 13% for 53 coordination numbers. Between like materials the Tauc gap did no better than predicting no change. There were too few cases to judge dielectric constant κ. No formation energy or thermal conductivity was compared.", "properties": {"density": {"bar": "met", "least_change_taken_as_resolved": "10%"}, "Young's modulus": {"bar": "missed, with an error in a change of 20%, against a bar of 13% and 44% for predicting no change", "least_change_taken_as_resolved": "22%"}, "refractive index": {"bar": "missed, with an error in a change of 11%, against a bar of 3.5% and 22% for predicting no change", "least_change_taken_as_resolved": "13%"}, "mean bond length": {"bar": "missed, with an error in a change of 2.7% among films, against a bar of 2% and 22% for predicting no change", "least_change_taken_as_resolved": "4%"}, "mean coordination number": {"bar": "missed, with an error in a change of 13% (15% among films), against a bar of 10% and 69% for predicting no change", "least_change_taken_as_resolved": "17%"}}, "failed": {"Tauc gap, between like materials": "an error in a change of 29%, against a bar of 9% and 24% for predicting no change"}}, "atoms_in_the_cell": {"Ga": 6, "Ge": 13, "Te": 79}, "density_g_per_cm3": 5.498, "youngs_modulus_gpa": 20.834, "mean_coordination": 2.531, "mean_bond_length_angstrom": 2.709, "formation_energy_ev_per_atom": 0.019, "bulk_modulus_gpa": 15.972, "shear_modulus_gpa": 8.122, "failures": [], "structure_from_the_learned_potential": {"cubic_cell_side_angstrom": 15.077, "positions_angstrom": {"Ga": [[1.464, 11.724, 14.221], [4.908, 9.287, 9.625], [3.949, 14.95, 3.627], [14.016, 1.118, 6.197], [4.294, 12.932, 6.719], [12.454, 12.737, 13.836]], "Ge": [[7.38, 11.603, 6.685], [9.482, 3.584, 3.913], [4.098, 3.848, 1.321], [13.418, 12.188, 6.013], [1.382, 1.463, 9.523], [13.963, 8.555, 5.347], [0.997, 4.689, 8.084], [4.154, 1.16, 12.31], [4.066, 9.782, 13.479], [9.027, 8.185, 13.095], [9.122, 1.013, 9.376], [13.177, 7.962, 7.639], [10.532, 7.231, 5.037]], "Te": [[11.205, 2.362, 10.312], [0.337, 10.693, 5.213], [7.887, 0.343, 2.94], [0.38, 3.196, 1.955], [14.593, 7.319, 13.302], [6.071, 9.529, 0.067], [3.187, 3.454, 3.748], [5.128, 10.564, 5.852], [11.957, 8.958, 3.713], [0.179, 6.375, 4.657], [7.301, 2.454, 8.173], [10.509, 13.024, 12.033], [7.905, 10.532, 13.367], [12.335, 14.006, 9.695], [1.216, 3.919, 10.577], [7.455, 4.855, 5.053], [13.782, 10.343, 1.229], [11.288, 10.897, 0.192], [14.258, 0.338, 3.73], [13.085, 4.238, 0.833], [2.342, 13.927, 5.328], [13.775, 9.738, 9.432], [1.29, 2.307, 6.869], [7.702, 11.376, 2.679], [5.379, 6.105, 1.077], [3.705, 12.293, 12.955], [10.031, 13.97, 8.128], [8.057, 7.43, 4.285], [7.305, 6.545, 11.863], [11.394, 0.857, 1.075], [6.662, 14.116, 6.841], [5.29, 1.856, 4.64], [2.03, 3.877, 14.754], [9.518, 13.502, 1.68], [11.512, 10.962, 7.245], [8.634, 14.599, 13.425], [11.028, 1.749, 13.332], [10.572, 7.55, 7.658], [5.458, 13.208, 2.136], [1.201, 8.793, 10.448], [6.517, 7.772, 8.306], [3.106, 12.66, 9.095], [12.28, 6.265, 12.125], [5.937, 11.629, 10.112], [9.407, 7.46, 0.495], [3.912, 0.74, 9.59], [7.313, 0.522, 11.205], [1.589, 7.569, 2.526], [9.398, 11.163, 5.057], [13.645, 14.589, 0.119], [4.292, 7.464, 3.304], [8.877, 4.744, 8.125], [13.408, 3.366, 13.297], [14.459, 13.955, 7.684], [6.541, 4.382, 13.609], [8.725, 2.966, 1.457], [1.907, 9.151, 14.758], [2.766, 6.224, 6.949], [8.259, 10.516, 8.923], [10.986, 8.703, 11.459], [4.012, 7.899, 11.672], [1.452, 1.049, 13.036], [12.276, 13.527, 4.127], [3.439, 11.19, 2.233], [1.24, 12.822, 1.57], [4.076, 3.949, 12.212], [11.561, 5.098, 3.958], [5.471, 1.824, 0.502], [14.542, 11.849, 12.479], [0.334, 14.412, 11.127], [2.687, 9.832, 8.274], [11.904, 2.406, 6.868], [9.995, 1.29, 5.048], [13.602, 7.538, 0.835], [13.596, 5.387, 7.819], [4.828, 5.555, 8.73], [9.49, 4.603, 10.849], [3.156, 0.13, 1.085], [10.005, 4.9, 14.777]]}}, "structure_relaxed_by_dft": {"cubic_cell_side_angstrom": 15.12, "positions_angstrom": {"Ga": [[1.235, 11.77, 14.078], [4.892, 9.259, 9.726], [3.924, 14.968, 3.613], [14.059, 1.013, 6.591], [4.181, 12.915, 6.612], [12.328, 12.548, 13.79]], "Ge": [[7.323, 11.628, 6.65], [9.404, 3.536, 3.957], [4.215, 3.841, 1.47], [13.518, 12.228, 5.935], [1.724, 1.648, 9.599], [13.988, 8.521, 5.316], [1.022, 4.834, 8.232], [4.367, 1.22, 12.396], [3.951, 9.731, 13.435], [9.055, 8.252, 13.146], [9.379, 0.936, 9.298], [13.227, 8.049, 7.648], [10.574, 7.139, 5.143]], "Te": [[11.641, 2.267, 9.891], [0.337, 10.654, 5.063], [7.905, 0.363, 2.979], [0.419, 3.037, 1.748], [14.656, 7.434, 13.424], [5.917, 9.5, 0.019], [3.23, 3.416, 3.858], [5.091, 10.56, 5.771], [11.938, 8.844, 3.704], [0.152, 6.312, 4.688], [7.472, 2.399, 8.209], [10.283, 12.768, 12.004], [7.711, 10.512, 13.32], [12.162, 13.602, 9.97], [1.419, 4.006, 10.724], [7.4, 4.821, 5.127], [13.635, 10.463, 1.349], [11.13, 10.907, 0.287], [14.163, 0.594, 3.995], [13.2, 4.347, 0.944], [2.237, 13.955, 5.25], [13.816, 9.846, 9.432], [1.253, 2.386, 7.042], [7.63, 11.438, 2.644], [5.464, 6.118, 1.185], [3.572, 12.241, 12.884], [10.206, 13.883, 8.034], [8.14, 7.321, 4.265], [7.66, 6.368, 11.812], [11.485, 0.824, 0.906], [6.522, 14.109, 6.836], [5.294, 1.785, 4.703], [2.159, 4.119, 14.942], [9.432, 13.478, 1.651], [11.533, 11.013, 7.108], [8.584, 14.582, 13.405], [10.894, 1.906, 13.476], [10.611, 7.623, 7.721], [5.382, 13.258, 2.026], [1.108, 8.765, 10.405], [6.618, 7.863, 8.426], [3.08, 12.665, 9.083], [12.346, 6.429, 12.2], [5.844, 11.724, 10.137], [9.343, 7.608, 0.551], [4.147, 0.726, 9.636], [7.617, 0.933, 11.21], [1.584, 7.566, 2.614], [9.377, 11.205, 5.034], [13.583, 14.526, 14.906], [4.293, 7.452, 3.359], [8.992, 4.75, 8.084], [13.302, 3.411, 13.439], [14.504, 13.813, 7.831], [6.899, 4.371, 13.658], [8.704, 3.052, 1.456], [1.832, 9.256, 14.86], [2.813, 6.267, 6.946], [8.206, 10.577, 8.928], [11.059, 8.865, 11.585], [4.023, 7.783, 11.709], [1.632, 1.454, 13.05], [12.368, 13.637, 4.073], [3.346, 11.222, 2.034], [1.164, 12.876, 1.41], [4.51, 3.969, 12.241], [11.601, 4.874, 4.284], [5.513, 1.772, 0.554], [14.372, 11.77, 12.382], [0.416, 15.022, 11.054], [2.668, 9.849, 8.315], [11.956, 2.478, 7.081], [9.716, 1.154, 5.004], [13.62, 7.659, 0.903], [13.635, 5.516, 8.083], [4.86, 5.607, 8.751], [9.901, 4.569, 10.716], [3.161, 0.157, 1.044], [10.084, 5.061, 15.014]]}}, "run_times": ["melt and quench on a learned NEP in LAMMPS, and an anneal on PET-MAD-S 1.6, 6 runs (97 to 102 atoms): 641 to 1,038 s each on 4 vCPUs (AMD EPYC, Intel Xeon).", "r²SCAN+rVV10 relaxation in VASP, 6 runs (97 to 102 atoms): 816 to 3,051 s each on 16 vCPUs (AMD EPYC, Intel Xeon).", "r²SCAN response to a field in VASP, with no result, 2 runs: 73 to 87 s each on 16 vCPUs (Intel Xeon).", "r²SCAN+rVV10 elastic constants in VASP, 6 runs (97 to 102 atoms): 795 to 1,434 s each on 16 vCPUs (AMD EPYC, Intel Xeon).", "HSE06 levels in VASP, 4 runs (97 to 102 atoms): 172 to 301 s each on 16 vCPUs (AMD EPYC, Intel Xeon).", "r²SCAN optical spectrum in VASP, 4 runs (97 to 102 atoms): 817 to 1,145 s each on 16 vCPUs (AMD EPYC).", "r²SCAN response to a field in VASP, 2 runs (98 to 102 atoms): 2,132 to 5,319 s each on 16 vCPUs (AMD EPYC, Intel Xeon).", "r²SCAN+rVV10 force constants in VASP, 2 runs (98 to 102 atoms): 618 to 1,164 s each on 16 vCPUs (AMD EPYC, Intel Xeon)."]}